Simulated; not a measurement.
{"formula": "TaMnCo", "space_group": "Imma", "property": "magnetic ground state among collinear orders", "method": {"name": "r²SCAN", "program": "dft", "known_error": "On metals of V to Ni other than oxides and halides in our tests, it told rightly whether a magnet has a net moment or is an antiferromagnet in 82 of 96, made strong magnets' net moments 14% too large on average, and gave moments to 13 of 22 that have no magnetic order. Its competing phases and elements may have used any of our builds. Put on one zero, their energies agreed within 0.13 meV per atom in nine of ten, but about one magnetic run in fifty ended in another state."}, "notes": ["The moments are spins alone, and a site's is that within a sphere whose radius is about 0.4 of its atom's shortest bond.", "The values with spin–orbit coupling rest on a further run, with no atom moved and the spins started along c. All the others leave it out.", "Moments that are too large can reverse the polarisation's sign, as they do in iron.", "r²SCAN puts the magnetic metals Cr, Fe and Co too low in energy beside many of their compounds, so one that has been made can seem unstable, most of all where that element is among its competing phases.", "In our tests r²SCAN made most magnetic metals' net moments too large, a few by over half. A weak moment can be several times too large, and even a large one may not be real."], "caution": "Some of these results are doubtful; see the notes after them.", "structure": {"cell": {"a": 4.947, "b": 4.843, "c": 6.721}, "sites": [["Ta", "4e", 0, 0.25, 0.6296], ["Mn", "4c", 0.25, 0.25, 0.25], ["Co", "4a", 0, 0, 0]], "relaxed_in": "r²SCAN", "starting_structure": "a calculated one from the Alexandria database"}, "values": {"magnetic_order": "ferromagnetic", "kind_of_order_is_decided_in_this_method": true, "net_moment_μB_per_formula_unit": 3.21, "magnetisation_T": 0.93, "site_moments_μB": {"Ta": -0.43, "Mn": 2.56, "Co": 1.35}, "spin_polarisation_at_fermi_level_percent": -1, "with_spin_orbit": {"sizes_of_spin_moments_μB": {"Ta": 0.41, "Mn": 2.55, "Co": 1.35}, "net_spin_moment_μB_per_formula_unit": 3.23}, "without_it_on_the_same_k_points": {"sizes_of_spin_moments_μB": {"Ta": 0.43, "Mn": 2.55, "Co": 1.35}, "net_spin_moment_μB_per_formula_unit": 3.21}, "list_of_orders": [{"order": "parallel spins", "energy_meV_per_magnetic_atom": 0}, {"order": "spins opposed in all of the Mn–Mn pairs at 2.47 Å (no moment on Co)", "energy_meV_per_magnetic_atom": 30}, {"order": "spins opposed in 1/4 of the Co–Mn pairs at 2.41 Å, half of the Co–Co pairs at 2.42 Å and none of the Mn–Mn pairs at 2.47 Å", "energy_meV_per_magnetic_atom": 36}]}, "ground_state": {"method": "r²SCAN", "program": "dft", "energy_above_hull_meV_per_atom": 96}, "notes_on_the_results": {"notes": ["By their coarse meshes of k-points, the list's energies can be several meV off.", "The polarisation is averaged over about 0.1 eV, and is negative since it favours the minority spin.", "The opposed moments on Ta are too small to count in the order's name, and over 0.5 μB they would make it ferrimagnetic.", "This is the lowest state found from 19 collinear starts. The list's distances and energies, per Mn or Co atom, are from rougher runs with fewer k-points, on the structure relaxed from parallel spins. With the two compared states relaxed and with the full k-points, the best other state lies 11.7 meV per Mn or Co atom higher. The list leaves out further states, from +66 up.", "The best other state, which lay at +30 meV per Mn or Co atom in the rougher runs, has relaxed into a structure that differs from the ground state's by a strain of up to 3.6%. A start with parallel spins that is relaxed from there reaches no clearly lower form."]}}